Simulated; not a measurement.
{"formula": "Y2Cu15Al2", "space_group": "R-3m", "property": "orbital make-up of the electronic states", "method": {"name": "r²SCAN, with Löwdin's projections of the states", "program": "our DFT code", "known_error": "In our tests on 61 crystals, our DFT code and VASP agreed within 0.05 eV on a centre and 1 point on a share nine times in ten, but another choice of orbitals often changes a share by 10 to 60% of itself, and typically moves a centre by 0.1 eV, or by 0.3 for an early metal's d and 0.7 for a metal's p."}, "notes": ["Our DFT code projects the states on free atoms' orbitals, made orthogonal by Löwdin's method, and our own script averages over energy, so counts and shares are approximate.", "A shell's centre is the mean energy of the middle 80% of its filled states, over all its element's atoms, and its marks are the means around their 10% and 90% points. Its count includes its share of the bonds, so a formally empty shell has one too.", "Energies are from the Fermi level, and states are counted down to −12 eV, or −17 for Y 4d and Al 3p. A shell may have gaps between its marks, so its centre is a mean and needn't be a level. Weight in a distant band can pull a mark far out, and the centre too.", "Densities of states are of both spins, and are converged to about 5%, except beside narrow peaks and in dips. Those at the Fermi level are averaged over about 0.1 eV, so beside a steep edge they take in its tail.", "The rest of the states lies in shells that aren't named, such as most elements' outer s, or in no orbital, as between the atoms. Most metals' empty p shells aren't projected on, so their neighbours' counts and shares take in part of that weight.", "The d shell of Y is wide enough to take in part of the neighbours' states, so its weight in the filled states and at the Fermi level can be too high."], "values": {"filled_shells": {"Y 4d": {"electrons_per_atom": 2.2, "centre_eV": -2.61, "lower_mark_eV": -5.5, "upper_mark_eV": -0.2}, "Cu 3d": {"electrons_per_atom": 9.7, "centre_eV": -3.19, "lower_mark_eV": -4.5, "upper_mark_eV": -2.0}, "Al 3p": {"electrons_per_atom": 2.7, "centre_eV": -3.86, "lower_mark_eV": -7.4, "upper_mark_eV": -0.4}}, "states_at_the_fermi_level_per_eV_per_atom": 0.49, "mean_states_per_eV_per_atom_in_ranges_from_the_fermi_level": {"−1.5 to 0 eV": 0.42, "−0.3 to 0 eV": 0.48, "0 to 0.3 eV": 0.46, "0 to 1.5 eV": 0.39}, "shares_at_the_fermi_level_percent": {"Y 4d": 24, "Cu 3d": 22, "Al 3p": 16, "the rest": 39}, "states_at_the_fermi_level_per_eV_per_atom_of_its_element": {"Y 4d": 1.1, "Cu 3d": 0.14, "Al 3p": 0.73}}, "structure": {"cell": {"a": 8.468, "c": 12.582}, "sites": [["Y", "6c", 0, 0, 0.3496], ["Cu", "9d", 0.5, 0, 0.5], ["Cu", "18f", 0.2942, 0, 0], ["Cu", "18h", 0.1669, 0.8331, 0.4858], ["Al", "6c", 0, 0, 0.1031]], "relaxed_in": "r²SCAN", "starting_structure": "a calculated one from the Alexandria database"}, "ground_state": {"method": "r²SCAN", "program": "our DFT code", "energy_above_hull_meV_per_atom": 31, "magnetic_order": "none"}, "notes_on_the_results": {"notes": ["Within 1.5 eV of the Fermi level the density of states, per eV and atom and averaged over about 0.1 eV, is highest (0.49) at −0.25 eV. Within 1.5 eV of the Fermi level it is lowest (0.29) at +1.15 eV."]}, "run_times": {"this_property": ["Our DFT code, r²SCAN single point with density of states (19 atoms, 6×6×6 k-mesh, 11×11×11 k-mesh for the density of states): 78 s on 16 vCPUs (Intel Xeon)."]}}